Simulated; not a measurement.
{"step": "Ni(cyclo[CCHCHCHCH])(NO)* → Ni(NO)* + cyclo[CCHCHCHCH]*", "face": "Ni(111)", "about": "Part of a network of reactions for the thermal atomic layer deposition of Ni on itself. The slab was cut from the crystal at rev-vdW-DF2's lattice (a = 3.497 Å), and is 6.1 Å thick, with its lowest 50% of atoms held. It's a magnet in rev-vdW-DF2, with up to 0.7 μB on an atom, and the learned potentials that proposed its structures take no spin. In rev-vdW-DF2's tests of this slab with Cl, CO and an adatom, a finer k-mesh than the energies' moved an energy of adsorption by up to 0.01 eV (0.8%), a wider cell (where the site was the same) by 0.007 eV (0.4%), and more held layers by 0.01 eV (0.6%), where the percentages are of those energies' mean size. r²SCAN+rVV10 makes the clean slab a stronger magnet than rev-vdW-DF2 does (0.81 μB an atom against 0.65), and can stand apart on it: counted from CH₄ and H₂, it puts a C atom 0.48 eV higher, against at most 0.13 on the pure metals without spin.", "method": "Plane-wave PAW DFT in our DFT code. rev-vdW-DF2 made the structures and vibrations, from starts that learned potentials proposed, and r²SCAN+rVV10, optB88-vdW and RPBE are single points on those structures. optB88-vdW is close kin to rev-vdW-DF2, so their agreement shows little, and RPBE has no dispersion, so it binds large fragments too weakly. A star marks what is adsorbed. Each fragment is alone in its cell on a clean face, where a film that grows is crowded and rough. Energies are electronic, with no zero-point energy unless they say so. The slab is Ni64, with its lowest 32 atoms held, in a cell of 0.85 nm² by 22.5 Å, with a dipole correction. Its k-mesh is 2×2 shifted for structures and 3×3 shifted for energies, which are extrapolated from a Gaussian smearing of 0.2 eV. Each energy had a search for lower electronic states. rev-vdW-DF2's also tested for a magnet, and the other methods have spin only where it found one. Wavenumbers are with the slab held still, so by the reduced mass the stretch of a bond to one of its atoms is too low, by up to about half where that atom is much the lighter. Reactants and products are each at their lowest found, and apart, from runs that aren't among those timed here. Atoms count as bonded within 1.22 times the sum of their covalent radii plus 0.1 Å, and hollows of different stacking aren't told apart.", "search": "The learned potential PET-MAD began 32 scans, and refined the lowest, which it also tried at 24 other places. Another learned potential climbed from 32 copies of the lowest tops. DFT tried 4 of the lowest paths, and a lower one may exist. Moves between sites and conformers are taken to be faster than the step. One calculator jumped between all these structures, which is the likely cause of any warning on its trajectory's energy.", "known_errors": ["Against 15 barriers of small molecules on Ru, Rh, Ir and NiAl, derived from measurements (three are those of functionals that match molecular beams, one of them RPBE), the mean absolute error was 0.41 eV (46% of the mean size) in rev-vdW-DF2, 0.50 (55%) in r²SCAN+rVV10, 0.35 (39%) in optB88-vdW and 0.16 (18%) in RPBE. On average rev-vdW-DF2 put the 7 from the gas 0.56 eV (77%) too low, the 5 splittings on the surface 0.29 eV (31%) too low and the 3 recombinations 0.28 eV (22%) too high. In rev-vdW-DF2, 29 differences between them of over 0.2 eV (0.87 on average) were 58% off, and 86% had the right sign. So rev-vdW-DF2 missed our pass mark (0.2 eV and 25%, with differences under 50% off and 85% right in sign). RPBE met it. Trends between faces are barely tested. No measured case had a halogen, a precursor or a large ligand, or was on Mo or a silicide.", "In all 26 whole reactions that were checked against tabulated enthalpies (of metal halides, carbonyls and RuO₄), all four methods put the way from the gaseous precursor to the film too far uphill, by a mean 1.6 to 1.9 eV a molecule (47% to 57% of the mean size). Their spread doesn't show this error, and how it's shared among the steps is unknown.", "A random 162 steps were searched again on PET-MAD alone, about three times as hard and from another seed. In rev-vdW-DF2 its top was over 0.1 eV lower (about 14% of a typical barrier) in 24, and that much higher in 11. Only 10 of the lower ones were converged saddles that lead to the products, and those were at most 0.5 eV lower.", "As a test of the program alone, VASP made r²SCAN+rVV10 single points on the same structures for 1099 steps of smaller fragments without spin. Its barriers differed from our DFT code's by a mean 0.004 eV (0.6% of their mean size), and by at most 0.03."], "outcome": "The top is a saddle that was converged on DFT's forces, with a negative curvature along its mode. DFT relaxations from its two sides gave the structures before and after it. Those could stop at 0.05 eV/Å, so either may be a shelf and no true minimum.", "top_above_the_reactants_eV": {"rev-vdW-DF2": 1.22, "r²SCAN+rVV10": 1.16, "optB88-vdW": 1.19, "RPBE": 1.17, "range": "0.06 eV, 5% of their mean size (0.06 eV without RPBE)"}, "reaction_energy_eV": {"rev-vdW-DF2": 1.14, "r²SCAN+rVV10": 1.11, "optB88-vdW": 1.11, "RPBE": 0.97, "range": "0.17 eV, 16% of their mean size (0.03 eV without RPBE)", "signs": "agree"}, "rates": {"about": "By transition-state theory, at kT/h over the highest in free energy of the top and the two sides, with no tunnelling, diffusion or count of equivalent paths. Where two fragments meet, a constant is per site, and is to be multiplied by both coverages. The adsorbate's atoms vibrate harmonically on a rigid slab, with imaginary modes and those under 50 cm⁻¹ raised to that, which understates the entropy of what is loosely bound.", "°C": [200, 300, 400], "forward": {"rev-vdW-DF2_zero_point_change_to_the_top_eV": -0.02, "rev-vdW-DF2_prefactor_over_the_top_at_300_°C_per_s": "4.8e+12", "log10_rate_constant_per_s": {"rev-vdW-DF2": [-0.2, 2.1, 3.7], "r²SCAN+rVV10": [0.6, 2.7, 4.2], "optB88-vdW": [0.2, 2.4, 4.0], "RPBE": [0.5, 2.6, 4.1], "range": [0.8, 0.6, 0.5], "range_without_RPBE": [0.8, 0.6, 0.5]}}, "backward": {"rev-vdW-DF2_zero_point_change_to_the_top_eV": 0.0, "rev-vdW-DF2_prefactor_over_the_top_at_300_°C_per_s": "1.7e+12", "log10_rate_constant_per_s": {"rev-vdW-DF2": [11.3, 11.5, 11.6], "r²SCAN+rVV10": [11.7, 11.8, 11.9], "optB88-vdW": [11.4, 11.5, 11.6], "RPBE": [10.1, 10.5, 10.8], "range": [1.6, 1.3, 1.1], "range_without_RPBE": [0.4, 0.3, 0.3]}}}, "in_rev-vdW-DF2": {"apart": {"Ni(cyclo[CCHCHCHCH])(NO)*": "Ni to 3 Ni; C to 1 Ni (×5); N to 3 Ni", "Ni(NO)*": "Ni to 3 Ni; N to 3 Ni", "cyclo[CCHCHCHCH]*": "C to 3 Ni; C to 1 Ni (×4)"}, "along_the_path": {"before": {"eV_against_the_top_on_the_structures_mesh": -1.12, "parting_Ni1–C2_Å": 1.9, "bonded": "Ni to 2 Ni; C to 1 Ni (×5); N to 3 Ni"}, "top": {"eV_against_the_top_on_the_structures_mesh": 0.0, "parting_Ni1–C2_Å": 3.39, "bonded": "Ni to 3 Ni; C to 3 Ni; C to 1 Ni (×4); N to 3 Ni"}, "after": {"eV_against_the_top_on_the_structures_mesh": -0.01, "parting_Ni1–C2_Å": 3.71, "bonded": "Ni to 3 Ni; C to 3 Ni; C to 1 Ni (×4); N to 3 Ni"}}, "at_the_top": {"bonds_to_the_slab_Å": {"Ni1–Ni(s)": [2.26, 2.33, 2.53], "C2–Ni(s)": [1.92, 2.19, 2.23], "C3–Ni(s)": [1.97], "C5–Ni(s)": [2.16], "C7–Ni(s)": [2.14], "C9–Ni(s)": [1.96], "N11–Ni(s)": [1.84, 1.85, 1.86]}, "own_bonds_Å": {"C2–C3": 1.47, "C3–C5": 1.47, "C5–C7": 1.43, "C2–C9": 1.47, "C7–C9": 1.47, "Ni1–O12": 1.94, "N11–O12": 1.29}, "bader_charge_e": -1.02, "bader_charges_e": {"Ni1": 0.32, "C2": -0.28, "C3": -0.13, "C5": -0.12, "C7": -0.12, "C9": -0.13, "N11": -0.31, "O12": -0.53}, "work_function_eV": {"clean": 5.33, "with_it": 4.56}, "d_band_centre_of_the_bonded_atoms_when_clean_eV": -1.46, "moment_of_the_cell_μB": {"clean": 41.45, "with_it": 39.05}, "largest_move_of_a_slab_atom_Å": 0.34, "wavenumbers_cm-1": "28i 85 139 143 163 199 207 246 308 345 363 382 421 478 581 586 700 739 759 770 776 861 938 945 993 1028 1071 1111 1206 1217 1294 1341 3054 3055 3092 3107", "structure_Å": "Ni1 0.00 0.00 1.83; C2 -2.02 2.72 1.62; C3 -3.21 3.53 1.93; H4 -4.14 3.12 2.35; C5 -2.79 4.91 2.18; H6 -3.42 5.66 2.66; C7 -1.36 4.95 2.18; H8 -0.77 5.73 2.65; C9 -0.87 3.59 1.92; H10 0.09 3.24 2.30; N11 -0.85 -2.23 1.21; O12 -0.63 -1.74 2.39; Ni(s) -0.88 -0.88 -0.06; Ni(s) 1.63 -0.79 0.06; Ni(s) 0.44 1.33 -0.04; Ni(s) -2.02 1.30 0.34; Ni(s) -3.34 3.42 -0.02; Ni(s) -0.80 3.46 -0.04; Ni(s) -2.08 5.59 0.26; Ni(s) -2.12 -3.02 0.15; Ni(s) 0.39 -3.01 0.08"}}, "doubts": ["Some of these results are doubtful; see the notes after them."], "notes_on_the_results": {"doubts": ["Ni(cyclo[CCHCHCHCH])(NO)* has a ligand that touches its Ni only by another atom than the usual N, which is 2.48 Å away.", "Ni(cyclo[CCHCHCHCH])(NO)* has a ring that lies on the slab, and holds its Ni by only one carbon, so it's well on the way to splitting.", "Ni(NO)* has a ligand that touches its Ni only by another atom than the usual N, which is 2.47 Å away."]}, "run_times": ["a search for a fragment's poses with the learned potential PET-MAD (76 atoms): 1,208 s on 16 vCPUs (Intel Xeon).", "a search for a step's saddles with the learned potential PET-MAD (76 atoms): 2,136 s on 16 vCPUs (Intel Xeon).", "rev-vdW-DF2 search for a saddle and its ends in our DFT code, with the learned potential PET-MAD choosing the steps, 2 runs (76 atoms): 1,451 to 2,273 s each on 16 vCPUs (AMD EPYC, Intel Xeon).", "rev-vdW-DF2 relaxation of a slab in our DFT code (64 atoms): 78 s on 16 vCPUs (AMD EPYC).", "rev-vdW-DF2 single point on a slab in our DFT code, with a search for lower electronic states, 3 runs (64 to 76 atoms): 145 to 332 s each on 16 vCPUs (AMD EPYC, Intel Xeon).", "r²SCAN+rVV10 single point on a slab in our DFT code, with a search for lower electronic states, 2 runs (64 to 76 atoms): 550 to 2,347 s each on 16 vCPUs (Intel Xeon).", "optB88-vdW single point on a slab in our DFT code, with a search for lower electronic states, 2 runs (64 to 76 atoms): 158 to 170 s each on 16 vCPUs (AMD EPYC).", "RPBE single point on a slab in our DFT code, with a search for lower electronic states, 2 runs (64 to 76 atoms): 316 to 465 s each on 16 vCPUs (Intel Xeon).", "searches for saddles and their ends with a learned potential, and not DFT (76 atoms): 26 s on one shared H100.", "rev-vdW-DF2 force constants of an adsorbate by finite differences in our DFT code, 2 runs (76 atoms): 1,655 to 3,228 s each on 16 vCPUs (Intel Xeon)."]}